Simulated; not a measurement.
{"formula": "NaMgCrCl6", "space_group": "P-31c", "property": "refractive index and optical absorption", "method": {"name": "r²SCAN+U by independent particles, moved to HSE06's gap, without excitons, local fields, phonons or spin–orbit coupling", "program": "dft", "known_error": "We have no test on magnets, and in our tests on 54 other crystals with direct gaps over 1.2 eV, it missed the refractive index measured below the gap by 3% on average."}, "notes": ["In a magnet one shift for all transitions is crude, and those within an ion's own shell, which colour many such crystals, are missing.", "The onsets share the error of HSE06's gap. In our tests on 44 magnetic insulators of 3d metals, HSE06 missed the measured gap, mostly an edge of absorption, by 0.7 eV on average, and was usually too wide.", "Coordinates of k are in the reciprocal axes of the conventional cell.", "The remaining notes are on the crystal's structure and ground state.", "In our tests on five chlorides and bromides, the gap in r²SCAN with a U was up to 1.5 eV too narrow.", "r²SCAN+U can choose the wrong magnetic order, or give one to a crystal that really has none."], "caution": "The crystal's structure or ground state is in some doubt; see the notes after the results.", "structure": {"cell": {"a": 6.27, "c": 12.191}, "sites": [["Na", "2b", 0, 0, 0], ["Mg", "2c", "1/3", "2/3", 0.25], ["Cr", "2d", "2/3", "1/3", 0.25], ["Cl", "12i", 0.0156, 0.3687, 0.6381]], "relaxed_in": "r²SCAN+U (U = 1 eV on Cr)", "starting_structure": "a calculated one from the Alexandria database"}, "values": {"refractive_index_at_long_wavelengths": 1.77, "electronic_permittivity": 3.13, "refractive_index_at_589_nm": 1.81, "refractive_index_at_589_nm_by_polarisation": {"across c": 1.82, "along c": 1.79}, "birefringence_at_long_wavelengths": 0.025, "birefringence_at_589_nm": 0.029, "abbe_number": 28, "onset_of_direct_absorption_at_1_per_μm_eV": 4.14, "onset_above_band_gap_eV": 0.05, "onset_of_direct_absorption_at_10_per_μm_eV": 4.37, "direct_absorption_at_589_nm_per_μm": 0, "efficiency_of_an_ideal_solar_cell_0.5_μm_thick_by_direct_absorption_percent": 0.0}, "ground_state": {"method": "r²SCAN+U", "program": "dft", "energy_above_hull_meV_per_atom": 0, "magnetic_order": "ferromagnetic", "kind_of_order_is_decided_in_this_method": false}, "notes_on_the_results": {"notes": ["Every transition is moved up by 1.22 eV, which makes the least direct gap 4.11 eV, as in HSE06. That is also its band gap, to within 0.02 eV.", "The transition across r²SCAN+U's least direct gap, at a point near k = (0.52, −0.25, 0.45), is forbidden or nearly so: its Kane energy 2|p|²/m is under 0.01 eV. The first transition at that point whose mean Kane energy is 1 eV or more lies 1.40 eV higher.", "Up to 11 eV, the mean ε₂, smoothed by 0.1 eV, has 6 peaks, of which the lowest in energy and the most prominent are 1.0 at 4.7 eV, 1.8 at 5.3 eV, 4.3 at 6.5 eV and 1.1 at 8.3 eV.", "The remaining notes are on the crystal's structure and ground state.", "The magnetic order is undecided, since the lowest states are too close to rank with confidence.", "The gap depends on the order: in r²SCAN+U and on the same k-points, another state, with opposed spins and no net moment, has a gap that is 0.07 eV wider."]}, "run_times": {"this_property": ["HSE06 single point with band energies (18 atoms, 32 k-points, bands at 3 k-points, spin-polarised): 2.0 min on 16 vCPUs (Intel Xeon).", "r²SCAN+U single point with independent-particle optics (18 atoms, 108 k-points, 165 bands, k·p interpolation between the k-points, spin-polarised): 59 s on 16 vCPUs (Intel Xeon).", "r²SCAN+U single point with independent-particle optics (18 atoms, 108 k-points, 1 k-point for the optics, 45 empty bands, spin-polarised): 30 s on 16 vCPUs (Intel Xeon).", "Together these used 56 vCPU-minutes."]}}